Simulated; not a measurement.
{"series": "The resistivity of S between the sites in conductors for wiring (those whose own defects typically add over 60 µΩ·cm per at.%)", "what_changes": "the conductor, and the site in a compound", "about": "These values are gathered from the members' own records, and the series may have further members that aren't given here. A pair of members is compared in the methods that have both. The methods disagree on it if two put it in opposite orders, each by more than any stated margin, and it's otherwise too close to tell if one is within that margin. Signs are counted likewise. A percentage is null where the mean size is within the margin. Agreement between methods doesn't show that they're right.", "quantities": [{"quantity": "the added resistivity in the dilute limit, in µΩ·cm per at.%, as a mean over directions", "methods_and_checks": ["The cold residual resistivity of a lone relaxed defect, by plane-wave PAW DFT, with no spin–orbit coupling. This method passed its lab check on elemental metals. The main method differed from the measured residual resistivities of 67 solutes and vacancies, in 12 elemental metals, by 30% on average, where our limit for passing is 35%. The 6 vacancies were off by a factor of 1.6 on average (5 too high), and the 12 solutes in cobalt by a factor of 1.6 on average (11 too low). The worst was a magnetic solute, too low by a factor of 4.9 in r²SCAN, but within a quarter in three other functionals. The main method differed from 6 less certain values, among them Ru's only two, by a factor of 2.3 on average. We found no measurement for Rh, Ir or a compound."], "members": [{"member": "CoSi: S between the sites", "note": "Its final runs have a smearing of 0.03 eV, in place of our usual 0.1, unless this note says otherwise. Defects add very much in this crystal, as they do in semimetals. The value is only the slope at vanishing concentration, with the pure, cold crystal's Fermi level. A whole at.% would shift and blur the bands, and may add far less, as it may at room temperature. The small cell's value is 34% higher, so the large one's may not have converged. A host atom has moved 0.82 Å from its site, so the name says only how the defect began, and the method is less reliable for it. Its r²SCAN energy of formation is about 0.4 eV lower than in the small cell, and so may not have converged. In r²SCAN, PBEsol, RPBE and LAK the program warns that the defect's disturbance fills the supercell.", "r²SCAN": 2200.0, "PBEsol": 1770.0, "RPBE": 1720.0, "LAK": 2770.0}, {"member": "MoSi2: S begun between the sites, with a host atom displaced", "note": "Defects add very much in this crystal, as they do in semimetals. The value is only the slope at vanishing concentration, with the pure, cold crystal's Fermi level. A whole at.% would shift and blur the bands, and may add far less, as it may at room temperature. The small cell's value is 36% higher, so the large one's may not have converged. A host atom has moved 1.42 Å from its site, so the name says only how the defect began, and the method is less reliable for it. Its r²SCAN energy of formation is about 0.6 eV lower than in the small cell, and so may not have converged. In r²SCAN, PBEsol, RPBE and LAK the program warns that the defect's disturbance fills the supercell.", "r²SCAN": 249.0, "PBEsol": 178.0, "RPBE": 204.0, "LAK": 364.0}], "agreement": {"margin": 0.1, "all methods": {"on_each_member's_sign": {"agree": 2, "disagree": 0}, "on_each_pair's_order": {"agree": 1, "disagree": 0}}, "PBEsol against r²SCAN": {"on_each_member's_sign": {"agree": 2, "disagree": 0}, "on_each_pair's_order": {"agree": 1, "disagree": 0}, "mean_difference": -250.0, "mean_absolute_difference_as_percent_of_the_mean_size": 20.5, "mean_absolute_difference_in_changes_between_members_as_percent_of_their_mean_size": 18.4}, "RPBE against r²SCAN": {"on_each_member's_sign": {"agree": 2, "disagree": 0}, "on_each_pair's_order": {"agree": 1, "disagree": 0}, "mean_difference": -262.0, "mean_absolute_difference_as_percent_of_the_mean_size": 21.4, "mean_absolute_difference_in_changes_between_members_as_percent_of_their_mean_size": 22.3}, "LAK against r²SCAN": {"on_each_member's_sign": {"agree": 2, "disagree": 0}, "on_each_pair's_order": {"agree": 1, "disagree": 0}, "mean_difference": 342.0, "mean_absolute_difference_as_percent_of_the_mean_size": 28.0, "mean_absolute_difference_in_changes_between_members_as_percent_of_their_mean_size": 23.3}}}]}